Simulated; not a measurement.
{"formula": "Fe2N", "space_group": "P-31m", "property": "shifts of the vibrations at Γ with pressure", "method": {"name": "harmonic modes at Γ, from force constants by displacements in r²SCAN, in cells with 2% less and more volume, with the shape and atoms relaxed, in the same magnetic order", "program": "The DFT code, with our own scripts for the modes and their slopes", "known_error": "In our only test on a metal, Sb, the slope was nearly twice the measured one, while in 14 insulators without moments, half of 62 measured slopes, all under 10 cm⁻¹ per GPa, were met within 0.4."}, "notes": ["A Grüneisen parameter is −d ln ν/d ln V, and a slope is that times the frequency over the bulk modulus, both at zero pressure and 0 K.", "In our tests, two codes' Grüneisen parameters differed by up to 0.15 for lines above 170 cm⁻¹, and mostly by up to 0.4 for those from 90 to 150, and none under 90 was compared. For a line near 90 cm⁻¹ that pressure softens fast, they were −5.9 and −4.4.", "In our tests on 20 non-magnetic metals in r²SCAN, 1.5 times the k-points along each axis changed the highest line's Grüneisen parameter by 3% or less in 18, and by 10 and 14% in the other two.", "The magnetic order lowers the symmetry, and so splits some lines. Their means are given.", "The k-points can move a metal's low modes far: in our tests a denser mesh raised one by half in one metal, and made a large imaginary one real in another.", "The remaining notes are on the crystal's structure and ground state.", "r²SCAN can give a metal moments that are too large, or that the real one lacks, and can choose the wrong order."], "caution": "Some of these results are doubtful; see the notes after them.", "structure": {"cell": {"a": 4.902, "c": 4.362}, "sites": [["Fe", "6k", 0.3426, 0, 0.2384], ["N", "1a", 0, 0, 0], ["N", "2d", "1/3", "2/3", 0.5]], "relaxed_in": "r²SCAN", "starting_structure": "a calculated one from the Materials Project"}, "values": {"highest_mode_slope_cm-1_per_GPa": 4.7, "highest_mode_gruneisen_parameter": 1.38, "least_gruneisen_parameter_of_modes_from_50_cm-1": 0.6, "modes": [{"frequency_cm-1": 134, "symmetry": "Eu", "allowed_in": "infrared", "gruneisen_parameter": 0.6, "slope_cm-1_per_GPa": 0.5, "kinetic_energy_and_motion": "Fe 95%"}, {"frequency_cm-1": 178, "symmetry": "Eg", "allowed_in": "Raman", "gruneisen_parameter": 1.33, "slope_cm-1_per_GPa": 1.4, "kinetic_energy_and_motion": "Fe 99%"}, {"frequency_cm-1": 185, "symmetry": "A2g", "allowed_in": "neither Raman nor infrared", "gruneisen_parameter": 0.86, "slope_cm-1_per_GPa": 0.9, "kinetic_energy_and_motion": "Fe 94%"}, {"frequency_cm-1": 188, "symmetry": "Eg", "allowed_in": "Raman", "gruneisen_parameter": 2.15, "slope_cm-1_per_GPa": 2.4, "kinetic_energy_and_motion": "Fe 99%"}, {"frequency_cm-1": 193, "symmetry": "A2u", "allowed_in": "infrared", "gruneisen_parameter": 0.7, "slope_cm-1_per_GPa": 0.8, "kinetic_energy_and_motion": "Fe 96%"}, {"frequency_cm-1": 210, "symmetry": "Eu", "allowed_in": "infrared", "gruneisen_parameter": 1.92, "slope_cm-1_per_GPa": 2.4, "kinetic_energy_and_motion": "Fe 96%"}, {"frequency_cm-1": 212, "symmetry": "A1g", "allowed_in": "Raman", "gruneisen_parameter": 2.04, "slope_cm-1_per_GPa": 2.5, "kinetic_energy_and_motion": "Fe 100%"}, {"frequency_cm-1": 231, "symmetry": "Eg", "allowed_in": "Raman", "gruneisen_parameter": 1.92, "slope_cm-1_per_GPa": 2.6, "kinetic_energy_and_motion": "Fe 98%"}, {"frequency_cm-1": 271, "symmetry": "A1u", "allowed_in": "neither Raman nor infrared", "gruneisen_parameter": 1.59, "slope_cm-1_per_GPa": 2.5, "kinetic_energy_and_motion": "Fe 100%"}, {"frequency_cm-1": 337, "symmetry": "A1g", "allowed_in": "Raman", "gruneisen_parameter": 1.54, "slope_cm-1_per_GPa": 3.1, "kinetic_energy_and_motion": "Fe 100%"}, {"frequency_cm-1": 449, "symmetry": "A2u", "allowed_in": "infrared", "gruneisen_parameter": 2.04, "slope_cm-1_per_GPa": 5.4, "kinetic_energy_and_motion": "N 86%; stretches Fe–N"}, {"frequency_cm-1": 473, "symmetry": "A2u", "allowed_in": "infrared", "gruneisen_parameter": 1.58, "slope_cm-1_per_GPa": 4.4, "kinetic_energy_and_motion": "N 99%; stretches Fe–N"}, {"frequency_cm-1": 478, "symmetry": "A2g", "allowed_in": "neither Raman nor infrared", "gruneisen_parameter": 1.88, "slope_cm-1_per_GPa": 5.3, "kinetic_energy_and_motion": "N 94%; stretches Fe–N"}, {"frequency_cm-1": 482, "symmetry": "Eu", "allowed_in": "infrared", "gruneisen_parameter": 1.98, "slope_cm-1_per_GPa": 5.6, "kinetic_energy_and_motion": "N 87%; stretches Fe–N"}, {"frequency_cm-1": 514, "symmetry": "Eu", "allowed_in": "infrared", "gruneisen_parameter": 1.65, "slope_cm-1_per_GPa": 5.0, "kinetic_energy_and_motion": "N 92%; stretches Fe–N"}, {"frequency_cm-1": 572, "symmetry": "Eg", "allowed_in": "Raman", "gruneisen_parameter": 1.38, "slope_cm-1_per_GPa": 4.7, "kinetic_energy_and_motion": "N 96%; stretches Fe–N"}], "bulk_modulus_GPa": 169, "percent_change_of_axes_for_1_percent_of_volume": {"a": 0.33, "c": 0.34}}, "measured": ["Measured on Fe2N (ζ, Pbcn): bulk modulus 162 GPa."], "ground_state": {"method": "r²SCAN", "program": "dft", "energy_above_hull_meV_per_atom": 108, "magnetic_order": "ferrimagnetic", "kind_of_order_is_decided_in_this_method": false}, "notes_on_the_results": {"notes": ["In frozen waves, with the same functional and other k-points, the mode nearest to the one at 231 cm⁻¹ lies at 216, so that frequency is doubtful.", "In frozen waves, with the same functional and other k-points, the mode nearest to the one at 572 cm⁻¹ lies at 600, so that frequency is doubtful.", "If it's really a metal, free electrons largely hide the infrared lines.", "A separate calculation of its harmonic spectrum, by frozen waves, found no imaginary mode at its own wavevectors.", "The remaining notes are on the crystal's structure and ground state.", "The magnetic order is undecided, since the lowest states are too close to rank with confidence.", "In its magnetic order, a distortion strains the crystal by up to 2.9% and shifts atoms by up to 0.07 Å, which is averaged out in the structure that is given."]}, "run_times": {"this_property": ["r²SCAN relaxation in a fixed cell, 7 runs (9 atoms, 1,024 k-points, spin-polarised): from 31 s (3 steps) to 47 s (4 steps) on 16 vCPUs, summing to 4.8 min.", "r²SCAN finite-difference Γ-point phonons with their ground state, 3 runs (9 atoms, 1,024 k-points, spin-polarised): 18 to 23 min each on 16 vCPUs (AMD EPYC), summing to 63 min.", "Together these used 18 vCPU-hours."]}}